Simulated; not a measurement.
{"step": "CH3C(CH2)NH* → CH3C(CH2)N* + H*", "face": "Cu(111)", "about": "Part of a network of reactions for the thermal atomic layer deposition of Cu on itself. The slab was cut from the crystal at rev-vdW-DF2's lattice (a = 3.608 Å), and is 6.2 Å thick, with its lowest 50% of atoms held. In rev-vdW-DF2's tests of this slab with Cl, CO and an adatom, a finer k-mesh than the energies' moved an energy of adsorption by up to 0.02 eV (1.4%), a wider cell (where the site was the same) by 0.03 eV (2.2%), and more held layers by 0.04 eV (3.0%), where the percentages are of those energies' mean size.", "method": "Plane-wave PAW DFT in our DFT code. rev-vdW-DF2 made the structures and vibrations, from starts that learned potentials proposed, and r²SCAN+rVV10, optB88-vdW and RPBE are single points on those structures. optB88-vdW is close kin to rev-vdW-DF2, so their agreement shows little, and RPBE has no dispersion, so it binds large fragments too weakly. A star marks what is adsorbed. Each fragment is alone in its cell on a clean face, where a film that grows is crowded and rough. Energies are electronic, with no zero-point energy unless they say so. The slab is Cu64, with its lowest 32 atoms held, in a cell of 0.90 nm² by 22.5 Å, with a dipole correction. Its k-mesh is 2×2 shifted for structures and 4×4 shifted for energies, which are extrapolated from a Gaussian smearing of 0.2 eV. Each energy had a search for lower electronic states. rev-vdW-DF2's also tested for a magnet, and the other methods have spin only where it found one. Wavenumbers are with the slab held still, so by the reduced mass the stretch of a bond to one of its atoms is too low, by up to about half where that atom is much the lighter. Reactants and products are each at their lowest found, and apart, from runs that aren't among those timed here. Atoms count as bonded within 1.22 times the sum of their covalent radii plus 0.1 Å, and hollows of different stacking aren't told apart.", "search": "The learned potential PET-MAD began 18 scans and 40 guesses with the bonds half made, and refined the lowest, which it also tried at 24 other places. Another learned potential climbed from 32 copies of the lowest tops. DFT tried 3 of the lowest paths, and a lower one may exist. Moves between sites and conformers are taken to be faster than the step. One calculator jumped between all these structures, which is the likely cause of any warning on its trajectory's energy.", "known_errors": ["Against 15 barriers of small molecules on Ru, Rh, Ir and NiAl, derived from measurements (three are those of functionals that match molecular beams, one of them RPBE), the mean absolute error was 0.41 eV (46% of the mean size) in rev-vdW-DF2, 0.50 (55%) in r²SCAN+rVV10, 0.35 (39%) in optB88-vdW and 0.16 (18%) in RPBE. On average rev-vdW-DF2 put the 7 from the gas 0.56 eV (77%) too low, the 5 splittings on the surface 0.29 eV (31%) too low and the 3 recombinations 0.28 eV (22%) too high. In rev-vdW-DF2, 29 differences between them of over 0.2 eV (0.87 on average) were 58% off, and 86% had the right sign. So rev-vdW-DF2 missed our pass mark (0.2 eV and 25%, with differences under 50% off and 85% right in sign). RPBE met it. Trends between faces are barely tested. No measured case had a halogen, a precursor or a large ligand, or was on Mo or a silicide.", "A random 162 steps were searched again on PET-MAD alone, about three times as hard and from another seed. In rev-vdW-DF2 its top was over 0.1 eV lower (about 14% of a typical barrier) in 24, and that much higher in 11. Only 10 of the lower ones were converged saddles that lead to the products, and those were at most 0.5 eV lower.", "As a test of the program alone, VASP made r²SCAN+rVV10 single points on the same structures for 1099 steps of smaller fragments without spin. Its barriers differed from our DFT code's by a mean 0.004 eV (0.6% of their mean size), and by at most 0.03."], "outcome": "The top is a saddle that was converged on DFT's forces, with a negative curvature along its mode. DFT relaxations from its two sides gave the structures before and after it. Those could stop at 0.05 eV/Å, so either may be a shelf and no true minimum.", "top_above_the_reactants_eV": {"rev-vdW-DF2": 1.65, "r²SCAN+rVV10": 1.62, "optB88-vdW": 1.72, "RPBE": 1.81, "range": "0.19 eV, 11% of their mean size (0.10 eV without RPBE)"}, "reaction_energy_eV": {"rev-vdW-DF2": 0.56, "r²SCAN+rVV10": 0.4, "optB88-vdW": 0.61, "RPBE": 0.72, "range": "0.32 eV, 56% of their mean size (0.21 eV without RPBE)", "signs": "agree"}, "rates": {"about": "By transition-state theory, at kT/h over the highest in free energy of the top and the two sides, with no tunnelling, diffusion or count of equivalent paths. Where two fragments meet, a constant is per site, and is to be multiplied by both coverages. The adsorbate's atoms vibrate harmonically on a rigid slab, with imaginary modes and those under 50 cm⁻¹ raised to that, which understates the entropy of what is loosely bound.", "°C": [200, 300, 400], "forward": {"rev-vdW-DF2_zero_point_change_to_the_top_eV": -0.23, "rev-vdW-DF2_prefactor_over_the_top_at_300_°C_per_s": "2.6e+12", "log10_rate_constant_per_s": {"rev-vdW-DF2": [-2.9, -0.1, 1.8], "r²SCAN+rVV10": [-2.6, 0.1, 2.0], "optB88-vdW": [-3.6, -0.8, 1.3], "RPBE": [-4.6, -1.5, 0.6], "range": [2.0, 1.6, 1.4], "range_without_RPBE": [1.0, 0.9, 0.7]}}, "backward": {"rev-vdW-DF2_zero_point_change_to_the_top_eV": -0.06, "rev-vdW-DF2_prefactor_over_the_top_at_300_°C_per_s": "2.0e+13", "log10_rate_constant_per_s": {"rev-vdW-DF2": [2.2, 4.2, 5.6], "r²SCAN+rVV10": [0.8, 3.0, 4.6], "optB88-vdW": [2.0, 4.0, 5.5], "RPBE": [2.3, 4.3, 5.7], "range": [1.5, 1.3, 1.1], "range_without_RPBE": [1.4, 1.2, 1.0]}}}, "in_rev-vdW-DF2": {"apart": {"CH3C(CH2)NH*": "C to 1 Cu; N to 1 Cu", "CH3C(CH2)N*": "C to 1 Cu (×2); N to 3 Cu", "H*": "H to 3 Cu"}, "along_the_path": {"before": {"eV_against_the_top_on_the_structures_mesh": -1.69, "parting_N9–H10_Å": 1.02, "bonded": "C to 1 Cu; N to 1 Cu"}, "top": {"eV_against_the_top_on_the_structures_mesh": 0.0, "parting_N9–H10_Å": 1.61, "bonded": "C to 1 Cu; N to 3 Cu; H to 2 Cu"}, "after": {"eV_against_the_top_on_the_structures_mesh": -1.0, "parting_N9–H10_Å": 3.0, "bonded": "C to 1 Cu (×2); N to 3 Cu; H to 3 Cu"}}, "at_the_top": {"bonds_to_the_slab_Å": {"C1–Cu(s)": [2.08], "N9–Cu(s)": [1.98, 2.15, 2.23], "H10–Cu(s)": [1.71, 1.85]}, "own_bonds_Å": {"C1–C4": 1.46, "C4–C5": 1.51, "C4–N9": 1.33}, "bader_charge_e": -0.68, "bader_charges_e": {"C1": -0.19, "C4": 0.49, "C5": 0.01, "N9": -1.1}, "work_function_eV": {"clean": 5.02, "with_it": 4.38}, "d_band_centre_of_the_bonded_atoms_when_clean_eV": -2.44, "largest_move_of_a_slab_atom_Å": 0.18, "wavenumbers_cm-1": "1103i 59 97 129 168 222 276 280 435 505 539 569 627 827 866 957 980 1041 1168 1222 1329 1349 1405 1414 1424 2933 2970 2995 3024 3053", "structure_Å": "C1 0.00 0.00 2.17; H2 0.46 0.73 2.85; H3 -1.09 -0.02 2.27; C4 0.62 -1.32 2.17; C5 1.81 -1.55 3.07; H6 2.37 -2.45 2.79; H7 1.44 -1.67 4.11; H8 2.48 -0.68 3.06; N9 0.09 -2.31 1.46; H10 1.30 -3.29 1.05; Cu(s) 0.16 0.49 0.16; Cu(s) 0.13 -4.08 0.09; Cu(s) -1.20 -1.83 0.03; Cu(s) 1.51 -1.73 -0.05; Cu(s) 2.67 -4.00 0.04"}}, "run_times": ["a search for a fragment's poses with the learned potential PET-MAD (74 atoms): 311 s on 16 vCPUs (Intel Xeon).", "a search for a step's saddles with the learned potential PET-MAD (74 atoms): 1,060 s on 16 vCPUs (AMD EPYC).", "rev-vdW-DF2 search for a saddle and its ends in our DFT code, with the learned potential PET-MAD choosing the steps (74 atoms): 1,337 s on 16 vCPUs (Intel Xeon).", "rev-vdW-DF2 relaxation of a slab in our DFT code (64 atoms): 33 s on 16 vCPUs (AMD EPYC).", "rev-vdW-DF2 single point on a slab in our DFT code, with a search for lower electronic states, 3 runs (64 to 74 atoms): 61 to 1,097 s each on 16 vCPUs (AMD EPYC, Intel Xeon).", "r²SCAN+rVV10 single point on a slab in our DFT code, with a search for lower electronic states, 2 runs (64 to 74 atoms): 156 to 203 s each on 16 vCPUs (AMD EPYC).", "optB88-vdW single point on a slab in our DFT code, with a search for lower electronic states, 2 runs (64 to 74 atoms): 51 to 68 s each on 16 vCPUs (AMD EPYC).", "RPBE single point on a slab in our DFT code, with a search for lower electronic states, 2 runs (64 to 74 atoms): 42 to 74 s each on 16 vCPUs (AMD EPYC, Intel Xeon).", "searches for saddles and their ends with a learned potential, and not DFT (74 atoms): 8 s on one shared H100.", "rev-vdW-DF2 force constants of an adsorbate by finite differences in our DFT code, 2 runs (74 atoms): 391 to 430 s each on 16 vCPUs (AMD EPYC)."]}